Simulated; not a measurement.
{"formula": "RbK2TlCl4", "space_group": "P2/m", "property": "Bader charges", "method": {"name": "r²SCAN+rVV10, with Bader's analysis of the density", "program": "our DFT code", "known_error": "In our tests on over 100 crystals, our DFT code's and VASP's mean charges of an element differed by 0.01 e in the median, and by about 0.3 e at most, in perchlorates, where our DFT code's match a calculation with all the electrons."}, "notes": ["A Bader charge is not an oxidation state: in a salt it's usually smaller, and in an alloy it also counts how the atoms share the space.", "Our own script averages the atoms' charges, and gives any maximum of the density on a bond between two like atoms of a non-metal or metalloid to those atoms.", "The values leave out spin–orbit coupling.", "The remaining notes are on the crystal's structure and ground state.", "Without spin–orbit coupling, the gap in r²SCAN+rVV10 of a halide of Tl or Pb is typically about 10% too narrow.", "With spin–orbit coupling a gap in r²SCAN+rVV10 is usually too narrow, so it needn't be nearer the real one than the gap without."], "values": {"mean_charges_e": {"Rb": 0.85, "K": 0.85, "Tl": 0.72, "Cl": -0.82}, "mean_basin_volumes_Å3": {"Rb": 28.0, "K": 21.3, "Tl": 33.3, "Cl": 37.6}}, "structure": {"cell": {"a": 7.736, "b": 4.471, "c": 7.815, "beta": 109.26}, "sites": [["Rb", "1a", 0, 0, 0], ["K", "1f", 0, 0.5, 0.5], ["K", "1g", 0.5, 0, 0.5], ["Tl", "1e", 0.5, 0.5, 0], ["Cl", "2m", 0.2483, 0, 0.7388], ["Cl", "2n", 0.2565, 0.5, 0.2623]], "relaxed_in": "r²SCAN+rVV10", "starting_structure": "a calculated one from the Alexandria database"}, "ground_state": {"method": "r²SCAN+rVV10", "program": "our DFT code", "energy_above_hull_meV_per_atom": 12, "magnetic_order": "none"}, "run_times": {"this_property": ["Our DFT code, r²SCAN+rVV10 single point with Bader charges (8 atoms, 144 k-points): 36 s on 4 vCPUs (Intel Xeon)."]}}